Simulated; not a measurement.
{"formula": "CrTeS", "space_group": "P3m1", "property": "orbital make-up of the electronic states", "method": {"name": "r²SCAN+rVV10, with Löwdin's projections of the states", "program": "our DFT code", "known_error": "In our tests on 61 crystals, our DFT code and VASP agreed within 0.05 eV on a centre and 1 point on a share nine times in ten, but another choice of orbitals often changes a share by 10 to 60% of itself, and typically moves a centre by 0.1 eV, or by 0.3 for an early metal's d and 0.7 for a metal's p."}, "notes": ["Our DFT code projects the states on free atoms' orbitals, made orthogonal by Löwdin's method, and our own script averages over energy, so counts and shares are approximate.", "A shell's centre is the mean energy of the middle 80% of its filled states, over all its element's atoms, and its marks are the means around their 10% and 90% points. Its count includes its share of the bonds, so a formally empty shell has one too.", "Energies are from the Fermi level, and states are counted down to −17 eV. A shell may have gaps between its marks, so its centre is a mean and needn't be a level. Weight in a distant band can pull a mark far out, and the centre too.", "Densities of states are of both spins, and are converged to about 5%, except beside narrow peaks and in dips. Those at the Fermi level are averaged over about 0.1 eV, so beside a steep edge they take in its tail.", "The rest of the states lies in shells that aren't named, such as most elements' outer s, or in no orbital, as between the atoms. Most metals' empty p shells aren't projected on, so their neighbours' counts and shares take in part of that weight.", "These states are calculated without spin–orbit coupling, which would split Te 5p.", "The remaining notes are on the crystal's structure and ground state.", "Without a U, r²SCAN+rVV10 can turn an insulating sulfide or selenide with moments into a metal, as r²SCAN did GaV₄S₈ in our tests, though most such metals had no gap in HSE06 either.", "r²SCAN+rVV10 can give a metal moments that are too large, or that the real one lacks, and can choose the wrong order.", "r²SCAN's large moments on Cr made several metals' volumes over 5% too large in our tests."], "structure": {"cell": {"a": 3.476, "c": 6.317}, "sites": [["Cr", "1a", 0, 0, 0], ["Te", "1b", "1/3", "2/3", 0.304], ["S", "1c", "2/3", "1/3", 0.8152]], "relaxed_in": "r²SCAN+rVV10", "starting_structure": "a calculated one from the Alexandria database"}, "values": {"filled_shells": {"Cr 3d": {"electrons_per_atom": 4.9, "centre_eV": -2.32, "lower_mark_eV": -5.2, "upper_mark_eV": -0.8}, "Te 5s": {"electrons_per_atom": 1.9, "centre_eV": -11.09, "lower_mark_eV": -12.3, "upper_mark_eV": -6.9}, "Te 5p": {"electrons_per_atom": 4.2, "centre_eV": -2.69, "lower_mark_eV": -5.1, "upper_mark_eV": -0.6}, "S 3p": {"electrons_per_atom": 4.6, "centre_eV": -3.34, "lower_mark_eV": -4.9, "upper_mark_eV": -1.2}}, "states_at_the_fermi_level_per_eV_per_atom": 0.36, "mean_states_per_eV_per_atom_in_ranges_from_the_fermi_level": {"−1.5 to 0 eV": 0.73, "−0.3 to 0 eV": 0.45, "0 to 0.3 eV": 0.32, "0 to 1.5 eV": 0.29}, "shares_at_the_fermi_level_percent": {"Te 5p": 44, "Cr 3d": 31, "S 3p": 20, "Te 5s": 1, "the rest": 4}, "states_at_the_fermi_level_per_eV_per_atom_of_its_element": {"Cr 3d": 0.34, "Te 5s": 0.009, "Te 5p": 0.48, "S 3p": 0.22}}, "ground_state": {"method": "r²SCAN+rVV10", "program": "our DFT code", "energy_above_hull_meV_per_atom": 114, "magnetic_order": "ferromagnetic"}, "notes_on_the_results": {"notes": ["Within 1.5 eV of the Fermi level the density of states, per eV and atom and averaged over about 0.1 eV, is highest (1.20) at −1.30 eV. It stays above half of that from −1.48 to −0.73 eV. Within 1.5 eV of the Fermi level it is lowest (0.20) at +0.90 eV."]}, "run_times": {"this_property": ["Our DFT code, r²SCAN+rVV10 single point with density of states (3 atoms, 864 k-points, 5,324-point k-mesh for the density of states, spin-polarised): 25 s on 16 vCPUs (AMD EPYC)."]}}